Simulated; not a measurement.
{"formula": "CaTiNbIr2", "space_group": "I-4m2", "property": "orbital make-up of the electronic states", "method": {"name": "r²SCAN, with Löwdin's projections of the states", "program": "our DFT code", "known_error": "In our tests on 61 crystals, our DFT code and VASP agreed within 0.05 eV on a centre and 1 point on a share nine times in ten, but another choice of orbitals often changes a share by 10 to 60% of itself, and typically moves a centre by 0.1 eV, or by 0.3 for an early metal's d and 0.7 for a metal's p."}, "notes": ["Our DFT code projects the states on free atoms' orbitals, made orthogonal by Löwdin's method, and our own script averages over energy, so counts and shares are approximate.", "A shell's centre is the mean energy of the middle 80% of its filled states, over all its element's atoms, and its marks are the means around their 10% and 90% points. Its count includes its share of the bonds, so a formally empty shell has one too.", "Energies are from the Fermi level, and states are counted down to −12 eV, or −17 for Ti 3d and Nb 4d. A shell may have gaps between its marks, so its centre is a mean and needn't be a level. Weight in a distant band can pull a mark far out, and the centre too.", "Densities of states are of both spins, and are converged to about 5%, except beside narrow peaks and in dips. Those at the Fermi level are averaged over about 0.1 eV, so beside a steep edge they take in its tail.", "The rest of the states lies in shells that aren't named, such as most elements' outer s, or in no orbital, as between the atoms. Most metals' empty p shells aren't projected on, so their neighbours' counts and shares take in part of that weight.", "The empty d shell of Ca is projected on for the shares, and not for the counts.", "The d shell of Ca is wide enough to take in part of the neighbours' states, so its weight at the Fermi level can be too high.", "These states are calculated without spin–orbit coupling, which would split Ir 5d."], "structure": {"cell": {"a": 4.36, "c": 10.533}, "sites": [["Ca", "2a", 0, 0, 0], ["Ti", "2c", 0, 0.5, 0.25], ["Nb", "2d", 0, 0.5, 0.75], ["Ir", "4e", 0, 0, 0.3781]], "relaxed_in": "r²SCAN", "starting_structure": "a calculated one from the Open Quantum Materials Database"}, "values": {"filled_shells": {"Ti 3d": {"electrons_per_atom": 2.8, "centre_eV": -2.2, "lower_mark_eV": -4.1, "upper_mark_eV": -0.3}, "Nb 4d": {"electrons_per_atom": 4.4, "centre_eV": -2.61, "lower_mark_eV": -4.4, "upper_mark_eV": -0.3}, "Ir 5d": {"electrons_per_atom": 8.0, "centre_eV": -3.33, "lower_mark_eV": -4.4, "upper_mark_eV": -1.9}}, "states_at_the_fermi_level_per_eV_per_atom": 0.57, "mean_states_per_eV_per_atom_in_ranges_from_the_fermi_level": {"−1.5 to 0 eV": 0.64, "−0.3 to 0 eV": 0.71, "0 to 0.3 eV": 0.43, "0 to 1.5 eV": 0.72}, "shares_at_the_fermi_level_percent": {"Nb 4d": 30, "Ti 3d": 28, "Ir 5d": 15, "Ca 3d": 10, "the rest": 17}, "states_at_the_fermi_level_per_eV_per_atom_of_its_element": {"Ca 3d": 0.29, "Ti 3d": 0.78, "Nb 4d": 0.86, "Ir 5d": 0.21}}, "ground_state": {"method": "r²SCAN", "program": "our DFT code", "energy_above_hull_meV_per_atom": 0, "magnetic_order": "none"}, "notes_on_the_results": {"notes": ["Within 1.5 eV of the Fermi level the density of states, per eV and atom and averaged over about 0.1 eV, is highest (1.65) at the upper end of that range. Within 1.5 eV of the Fermi level it is lowest (0.35) at +0.25 eV."]}, "run_times": {"this_property": ["Our DFT code, r²SCAN single point with density of states, 2 runs (5 atoms, 9×9×9 k-mesh, 16×16×16 k-mesh for the density of states): 67 to 68 s each on 4 vCPUs (AMD EPYC).", "Of these, the runs added for the analysis of the shells (methods run: r²SCAN) used 4.5 vCPU-minutes.", "Of these, the runs added for the analysis of the Fermi level (methods run: r²SCAN) used 4.5 vCPU-minutes.", "A calculation may also rest on runs that weren't added for it."]}}